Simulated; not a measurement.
{"fragment": "SiBrCl2", "formula": "SiBrCl2", "face": "hexagonal MoSi₂(10-11)", "about": "Part of a network of reactions for the thermal atomic layer deposition of MoSi2 on itself. The slab was cut from the crystal at rev-vdW-DF2's lattice (a = 4.612, c = 6.600 Å), and is 6.8 Å thick, with its lowest 45% of atoms held and Si outermost. In rev-vdW-DF2 it had the lowest surface energy, by only 0.7%, of 24 endings of 6 low-index faces that aren't polar, each in its smallest cell, at chemical potentials midway between those of the film's equilibria with its two neighbouring solids. In rev-vdW-DF2's tests of this slab with Cl, CO and an adatom, a finer k-mesh than the energies' moved an energy of adsorption by up to 0.02 eV (1.5%), a wider cell (where the site was the same) by 0.02 eV (1.3%), and more held layers by 0.03 eV (2.0%), where the percentages are of those energies' mean size. The solid MoSi2 of a cycle's reactions is the usual form, against which this one's static energy is +0.028 eV an atom in rev-vdW-DF2. The film is taken to be this form of the crystal, though it may grow in another, or be amorphous.", "method": "Plane-wave PAW DFT. rev-vdW-DF2 made the structures and vibrations, from starts that learned potentials proposed, and r²SCAN+rVV10, optB88-vdW and RPBE are single points on those structures. optB88-vdW is close kin to rev-vdW-DF2, so their agreement shows little, and RPBE has no dispersion, so it binds large fragments too weakly. A star marks what is adsorbed. Each fragment is alone in its cell on a clean face, where a film that grows is crowded and rough. Energies are electronic, with no zero-point energy unless they say so. The slab is Mo18Si42, with its lowest 27 atoms held, in a cell of 1.07 nm² by 22.5 Å, with a dipole correction. Its k-mesh is 2×2 shifted for structures and 3×3 for energies, which are extrapolated from a Gaussian smearing of 0.2 eV. Each energy had a search for lower electronic states. rev-vdW-DF2's also tested for a magnet, and the other methods have spin only where it found one. Free molecules and solids were relaxed in rev-vdW-DF2 too, in cells and meshes of their own, and each method has one cutoff for them and the slab. Atoms count as bonded within 1.22 times the sum of their covalent radii plus 0.1 Å, and hollows of different stacking aren't told apart. Wavenumbers are with the slab held still, so by the reduced mass the stretch of a bond to one of its atoms is too low, by up to about half where that atom is much the lighter.", "search": "The learned potential PET-MAD relaxed 112 starts, which were made by docking it at random sites. It then tried 64 changes to the lowest. Another learned potential relaxed 144 more starts. DFT relaxed 4 of the proposed structures.", "known_errors": ["Against 9 binding energies of H, O and small molecules on Ru, Rh and Ir, derived from measurements, the mean absolute error was 0.33 eV (29% of the mean size) in rev-vdW-DF2, 0.49 (43%) in r²SCAN+rVV10, 0.33 (29%) in optB88-vdW and 0.29 (25%) in RPBE. In rev-vdW-DF2, all of them were too strong. RPBE's error is mostly that of NH₃ and two alkanes, which it binds too weakly or not at all. In rev-vdW-DF2, 7 differences between them of over 0.2 eV (0.61 on average) were 25% off, and 100% had the right sign. So rev-vdW-DF2 missed our pass mark (0.2 eV and 25%, with differences under 50% off and 85% right in sign). Trends between faces are barely tested. No measured case had a halogen, a precursor or a large ligand, or was on Mo or a compound.", "A random 75 early fragments were searched again, about three times as hard and from another seed. In rev-vdW-DF2 that found a state over 0.1 eV lower (3% of a mean formation energy) in 6 of them, by at most 0.8 eV. The larger ones among them had had about 50 to 65 starts on PET-MAD, where later ones have 112."], "first_starts_that_became_something_else_on_PET-MAD": {"SiBrCl* + Cl*": 17, "SiCl2* + Br*": 10, "SiCl* + Br* + Cl*": 4, "SiBr* + 2 Cl*": 1}, "formation_energy_eV": {"reaction": "2 HCl(g) + SiH4(g) + HBr(g) → SiBrCl2* + 3.5 H2(g)", "rev-vdW-DF2": -3.09, "r²SCAN+rVV10": -3.16, "optB88-vdW": -3.23, "RPBE": -1.98, "range": "1.25 eV, 44% of their mean size (0.14 eV without RPBE)", "signs": "agree"}, "in_rev-vdW-DF2": {"bonded": "Si to 1 Si", "bonds_to_the_slab_Å": {"Si2–Si(s)": [2.4]}, "own_bonds_Å": {"Cl1–Si2": 2.08, "Si2–Cl3": 2.08, "Si2–Br4": 2.25}, "bader_charge_e": -0.26, "bader_charges_e": {"Cl1": -0.72, "Si2": 1.83, "Cl3": -0.73, "Br4": -0.63}, "work_function_eV": {"clean": 5.07, "with_it": 5.38}, "largest_move_of_a_slab_atom_Å": 0.17, "wavenumbers_cm-1": "17 28 41 71 100 115 144 153 243 405 492 511", "poses_and_their_eV_above_it_on_the_structures_mesh": [["Si to 1 Si", 0.0], ["Si to 1 Si", 0.02]], "structure_Å": "Cl1 0.00 0.00 2.84; Si2 0.54 -1.80 1.95; Cl3 2.45 -2.16 2.67; Br4 -0.82 -3.36 2.83; Si(s) 0.24 -1.88 -0.42"}, "run_times": ["a search for a fragment's poses with the learned potential PET-MAD (64 atoms): 315 s on 16 vCPUs (AMD EPYC).", "relaxations with a learned potential, and not DFT (64 atoms): 16 s on one shared H100.", "rev-vdW-DF2 relaxation of a slab, 5 runs (60 to 64 atoms): 35 to 262 s each on 16 vCPUs (AMD EPYC, Intel Xeon).", "rev-vdW-DF2 single point on a slab, with a search for lower electronic states, 3 runs (60 to 64 atoms): 17 to 202 s each on 16 vCPUs (AMD EPYC).", "r²SCAN+rVV10 single point on a slab, with a search for lower electronic states, 2 runs (60 to 64 atoms): 61 to 135 s each on 16 vCPUs (AMD EPYC, Intel Xeon).", "optB88-vdW single point on a slab, with a search for lower electronic states, 2 runs (60 to 64 atoms): 28 to 101 s each on 16 vCPUs (AMD EPYC, Intel Xeon).", "RPBE single point on a slab, with a search for lower electronic states, 2 runs (60 to 64 atoms): 24 to 34 s each on 16 vCPUs (Intel Xeon).", "rev-vdW-DF2 force constants of an adsorbate by finite differences in the DFT code (64 atoms): 198 s on 16 vCPUs (AMD EPYC)."]}